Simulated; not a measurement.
{"formula": "TbSb2O4Cl", "space_group": "P4/mmm", "property": "band gap", "method": {"name": "HSE06, without phonons or spin–orbit coupling, but for the values that name the coupling", "program": "our DFT code", "known_error": "In our tests on six semiconductors with 4f electrons in the core, HSE06's gap was narrower than the measured one, mostly an edge of absorption, by 0.35 eV on average and by up to 0.6."}, "notes": ["Real 4f levels can lie within the gap, and absorb light below it.", "The remaining notes are on the crystal's structure and ground state.", "Tb is calculated as trivalent, with its 4f electrons held in the core, so their moment and levels are left out. Its PAW file is pslibrary's, regenerated with an added f projector that was set by agreement with VASP.", "The ground state's values with spin–orbit coupling are our DFT code's without it, plus the changes that VASP finds in r²SCAN, since our DFT code can't add it with our PAW files that hold 4f electrons in the core."], "values": {"band_gap_eV": 1.69, "gap_type": "indirect", "valence_top_at": "R", "conduction_bottom_at": "Γ", "least_direct_gap_eV": 2.46, "least_direct_gap_at": "Γ", "band_gap_with_spin_orbit_eV": 1.67, "least_direct_gap_with_spin_orbit_eV": 2.44}, "structure": {"cell": {"a": 3.78, "c": 8.803}, "sites": [["Tb", "1a", 0, 0, 0], ["Sb", "2h", 0.5, 0.5, 0.2786], ["O", "4i", 0, 0.5, 0.1605], ["Cl", "1b", 0, 0, 0.5]], "relaxed_in": "r²SCAN", "starting_structure": "a calculated one from the Open Quantum Materials Database"}, "ground_state": {"method": "r²SCAN", "program": "our DFT code", "energy_above_hull_meV_per_atom": 0, "band_gap_eV": 1.2, "band_gap_with_spin_orbit_eV": 1.17, "magnetic_order_without_4f_moments": "none"}, "notes_on_the_results": {"notes": ["The gap with spin–orbit coupling is HSE06's, less the 0.02 eV that the coupling takes from the gap in VASP's r²SCAN on this structure. That is only an estimate. The least direct gap with it is estimated in the same way. The coupling can't be added in our DFT code, since our PAW files with 4f electrons in the core are only scalar-relativistic.", "The remaining notes are on the crystal's structure and ground state.", "Tb's filled 4f level can really lie above the anions' bands, and narrow the gap greatly. Tb₂O₃'s measured optical gap is 3.8 eV (quoted by Gillen et al., arXiv:1208.0503), while in our test HSE06 gave 5.1 with Tb's 4f shell frozen."]}, "run_times": {"this_property": ["Our DFT code, HSE06 single point with band energies (8 atoms, 147 k-points, bands at 3 k-points): 49 s on 16 vCPUs (Intel Xeon)."]}}